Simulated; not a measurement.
{"formula": "Eu5Sn3H", "space_group": "I4/mcm", "property": "surface energy and work function", "of": {"face": "(0 0 1)", "terminations": ["2 Eu, with SnH at 1.49 Å beneath it as cut", "EuSn2, with 2 Eu at 2.31 Å beneath it as cut"]}, "method": {"name": "r²SCAN on a slab", "program": "dft", "known_error": "In our r²SCAN tests on four faces of Fe and Ni, work functions were 0.25 to 1.0 eV too low, and Fe's mean surface energy matched measurement; other magnets' are untested."}, "notes": ["The slab was started in the crystal's magnetic order, and no other was tried at the face.", "The surface stress is rough: in our test on one face of a metal, it went from 0.8 to 1.9 N/m with the mesh and the thickness.", "The moments are sizes, for each element's outermost atoms, however deep those lie. Each is within a sphere whose radius is about 0.4 of its atom's shortest bond, so a change in that bond at the face changes the value by that alone.", "The cut breaks 19.8 Eu–Sn (3.36 to 3.85 Å) and 11.3 Eu–Eu (3.87 to 3.93 Å) bonds per nm², for the two new faces together.", "The slab's two sides differ, so its energy and stress are their means, and any pair of numbers is in the order of the terminations.", "The slab is bare and stoichiometric. A learned potential (PET-OMat) chose its cut and starting positions, from which r²SCAN relaxed it, with its middle held. A reconstruction may have been missed, and no other thickness was tried.", "The values leave out spin–orbit coupling.", "The remaining notes are on the crystal's structure and ground state.", "r²SCAN can make the volume of a compound of divalent Eu 5% too small.", "r²SCAN can choose the wrong magnetic order in a metal."], "caution": "The crystal's structure or ground state is in some doubt; see the notes after the results.", "values": {"mean_surface_energy_J_per_m2": 0.91, "work_function_eV": [2.73, 3.55], "mean_tensile_surface_stress_averaged_over_directions_N_per_m": 0.7, "outer_atoms_move_out_from_slab_middle_A": [{"Eu": -0.06}, {"Eu": 0.21, "Sn": -0.06}], "moment_within_spheres_of_topmost_atoms_μB": [{"Eu": 6.75}, {"Eu": 6.9}], "their_moment_within_spheres_in_the_crystal_μB": [{"Eu": 6.64}, {"Eu": 6.87}]}, "structure": {"cell": {"a": 8.41, "c": 15.192}, "sites": [["Eu", "4c", 0, 0, 0], ["Eu", "16l", 0.1644, 0.6644, 0.1519], ["Sn", "4a", 0, 0, 0.25], ["Sn", "8h", 0.3766, 0.8766, 0], ["H", "4b", 0, 0.5, 0.25]], "relaxed_in": "r²SCAN", "starting_structure": "a calculated one from the Materials Project", "slab": {"atoms": 36, "thickness_A": 15.2, "surface_cell": {"a": 8.41, "b": 8.41, "gamma": 90.0}}}, "ground_state": {"method": "r²SCAN", "program": "dft", "energy_above_hull_meV_per_atom": 0, "magnetic_order": "antiferromagnetic"}, "notes_on_the_results": {"notes": ["Another cut of this face gives 0.88 J/m², as the mean of its two sides.", "The remaining notes are on the crystal's structure and ground state.", "In its magnetic order, a distortion shifts atoms by up to 0.06 Å, which is averaged out in the structure that is given.", "r²SCAN puts europium's filled 4f states too high, which often closes a gap. In that functional the crystal's electrons nearly fill whole bands, so the real one may well be a semiconductor.", "Spin–orbit coupling takes the ground state's density of states at the Fermi level from 1.14 to 2.15 per eV per atom. So large a change may come from a sharp peak, and is then unreliable."]}, "run_times": {"this_property": ["The learned potential PET-OMat, first guess at the structure, which DFT may not use (36 atoms): 12 s on 4 vCPUs (AMD EPYC).", "The learned potential PET-OMat, screening and relaxations of candidate slabs, 3 runs (at most 96 atoms): from 1.9 min (1 face) to 3.3 min (6 faces) on 16 vCPUs (AMD EPYC), summing to 7.2 min.", "r²SCAN relaxation in a fixed cell, 3 runs (72 atoms, spin-polarised, cell with vacuum, 7 steps): from 9.8 min (10 k-points) to 26 min (15 k-points) on 32 vCPUs, summing to 47 min.", "r²SCAN relaxation in a fixed cell, 2 runs (36 atoms, 25 k-points, spin-polarised, cell with vacuum, 5 steps): 1.8 to 9.2 min each on 16 vCPUs.", "r²SCAN single point, 3 runs (72 atoms, spin-polarised, cell with vacuum): from 8.7 min to 23 min (both of those: 28 k-points) on 32 vCPUs, summing to 41 min.", "r²SCAN single point, 5 runs (36 atoms, spin-polarised): from 90 s (245 k-points) to 6.1 min (49 k-points, cell with vacuum) on 16 vCPUs (AMD EPYC), summing to 19 min.", "Together these used 57 vCPU-hours.", "These runs were for 5 cuts of its faces together."]}}